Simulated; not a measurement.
{"material": "amorphous Zr₁O₁.₇₁N₀.₁₉ on monolayer MoS₂", "family": "amorphous insulators on monolayer channels", "design": {"channel": "MoS2", "host": "Zr", "guest": null, "share": 0.3, "nitrogen": 0.1}, "what": "band alignment of amorphous Zr₁O₁.₇₁N₀.₁₉ and monolayer MoS₂, as the mean of 16 stacks", "method": "A stack is periodic, with one perfect trigonal prismatic sheet of 12 formula units between the two faces of a film of the insulator. The film was melted and quenched alone by the learned potential PET-MAD, with every mass set to 25 u, and four hydrogens on each face, which extra anions balance (two H₂O in an oxide). Restraints kept it within 21 Å, the anions apart, and each hydrogen on an anion near its face. That potential, with D3's dispersion, laid the sheet on the film and set the stack's height. Then r²SCAN+rVV10 relaxed its atoms for up to about eight steps at Γ, and r²SCAN at one other k-point lined up the sheet and the film's middle by the potentials at their atoms. The insulator's edges are medians over 6 cells of the glass alone, which PET-MAD quenched and r²SCAN relaxed. They are from PBE0 with 1/ε∞ of exact exchange, in one snapshot of PET-MAD's zero-point and 300 K vibrations. The sheet is cut from the 2H crystal, as r²SCAN+rVV10 relaxes that. Its edges are the free sheet's in HSE06, each moved as spin–orbit coupling moves r²SCAN's. The code is our DFT code, but for the crystal, the spin–orbit shifts and the glass's ε∞, which are VASP's. The optical permittivity is from r²SCAN in VASP.", "check_against_measurements": {"summary": "This method failed its check, against 20 barriers for holes by photoemission on MoS₂ and WS₂ of one or more layers. A change of insulator was 1.31 eV off (root mean square), where 0.5 was allowed and predicting no change gives 1.28. The values were 1.0 eV off, and the worst, one each of TiO₂ and ZnO, 2.5 eV. Three changes of channel on silica were 0.95 eV off, against 0.57. Six conduction edges by internal photoemission were from 0.4 eV too low to 1.4 eV too high. These figures are from before hydrogen was tethered to the anions in the melt. The channel's gap, which the barrier for electrons subtracts, is unchecked, as are the density, the permittivity and the bonds.", "properties": {}}, "caveats": ["The barriers rest on the dipoles of the film's faces, which the potential and the assumed amount of hydrogen set, and the standard errors leave that out. The potential feels no long-range field, and nothing keeps a film unpolarised. So a stack's barriers are for the film's middle, between faces whose own can differ by 2 eV. An insulator that is grown on a sheet may meet it quite differently, and its screening of the sheet's gap isn't included.", "A stack has a gap if r²SCAN gives it over 0.3 eV at its one k-point. The others are averaged in, and the mean is unsound if they are the majority.", "By our own rule, a cell is partly crystallised if its cations' strongest Bragg peak is over half a perfect crystal's. Glassy ones have 0.15 to 0.4 of it, and some lie between.", "The hybrid's gaps of these glasses can miss those of real films by about 2 eV either way. Silica's is 9.9 eV against a measured 8.9 (Afanas'ev and Stesmans, 2000).", "The quick quench leaves defects in some films, such as molecules of water, or silicon with under four anions."], "against_photoemission": "This very pair wasn't compared. In the check's ZrO₂ on monolayer MoS₂, the barrier for holes is 1.51 eV below one group's measured value. In the check's ZrO₂ on multilayer MoS₂, the barrier for holes is 0.23 eV above one group's measured value. Those two groups' measurements conflict by about 1.7 eV, once the calculated change with thickness is allowed for. Nitrogen moves the valence edge, and this design may miss by another amount.", "percent_of_stacks_with_a_gap": 100.0, "channel_gap_ev": 2.088, "values": {"electron_barrier_ev": 1.592, "hole_barrier_ev": 1.056, "insulator_gap_ev": 4.736, "density_g_cm3": 5.186, "optical_permittivity": 4.748}, "standard_errors_of_sampling": {"electron_barrier_ev": 0.087, "hole_barrier_ev": 0.107, "insulator_gap_ev": 0.108, "density_g_cm3": 0.04, "optical_permittivity": 0.043}, "standard_deviation_between_stacks_ev": 0.297, "with_the_glass_edges_from": {"r2scan": {"electron_barrier_ev": 1.273, "hole_barrier_ev": 0.363}, "hse06": {"electron_barrier_ev": 1.606, "hole_barrier_ev": 0.937}, "dielectric_dependent_pbe0_at_rest": {"electron_barrier_ev": 1.832, "hole_barrier_ev": 1.132}}, "partly_crystallised_but_counted_with_the_rest": {"stacks": "1 of 16", "cells_of_the_glass": "0 of 6"}, "estimate_for_four_sheets": {"how": "No such stack was calculated. Four free sheets' edges are placed by the potentials at their outermost sheet's atoms, in the monolayer's line-up. They are from a 6×6 k-mesh, which can widen the gap by about 0.1 eV.", "electron_barrier_ev": 1.6, "hole_barrier_ev": 1.596, "channel_gap_ev": 1.541}, "definitions": "The barrier for holes is the channel's valence edge less the insulator's, and that for electrons is the insulator's conduction edge less the channel's. By our own rule, the glass's valence edge passes over one filled level for every 20 anions, which in oxides usually puts it 0.2 to 0.7 eV under the highest, and with nitrogen can put it further. Its conduction edge passes over up to as many empty levels that are spread over fewer than ten atoms.", "run_times": ["r²SCAN and HSE06 on the channel in our DFT code, 2 runs (3 to 12 atoms): 8 to 30 s each on 16 vCPUs (AMD EPYC, Intel Xeon).", "melt, quench and vibrations of the glass with PET-MAD, 6 runs (99 atoms): 1,173 to 2,043 s each on 4 vCPUs (AMD EPYC, Intel Xeon).", "r²SCAN relaxation of the glass in our DFT code, 6 runs (99 atoms): 108 to 392 s each on 16 vCPUs (AMD EPYC).", "levels of the glass in our DFT code, once with HSE06 and twice with dielectric-dependent PBE0, 6 runs (99 atoms): 217 to 528 s each on 16 vCPUs (AMD EPYC, Intel Xeon).", "melt and quench of the film with PET-MAD, 16 runs (122 atoms): 1,449 to 2,379 s each on 4 vCPUs (AMD EPYC).", "relaxation of the sheet on the film with PET-MAD and D3, 16 runs (158 atoms): 440 to 732 s each on 4 vCPUs (AMD EPYC).", "r²SCAN+rVV10 relaxation of the stack in our DFT code, 16 runs (158 atoms): 68 to 264 s each on 16 vCPUs (AMD EPYC, Intel Xeon)."]}